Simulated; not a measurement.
{"material": "amorphous Ge₂₉As₂₆Se₃₀Te₁₅", "family": "selector and phase-change alloys", "design": {"base": "Se", "second": "Te", "second_percent": 15, "third": "Ge", "third_percent": 29, "fourth": "As", "fourth_percent": 26}, "nominal_atomic_percent": {"As": 26.0, "Ge": 29.0, "Se": 30.0, "Te": 15.0}, "method": "One cell of this glass, which learned potentials quenched from the melt and DFT then relaxed. One cell's values scatter about the glass's. The melts were cooled under a load, which was chosen to bring six trial glasses near their measured densities. So fast a quench leaves more disorder than a real glass has, and the composition may really crystallise or unmix. VASP then calculated the cells in r²SCAN+rVV10 at one k-point, without spin. A cell counts as relaxed if no force is over 0.15 eV/Å. A learned potential proposes how the ions follow a strain or a field, and directions in which it slides are pinned. That can leave one cell's modulus a fifth too high. The moduli are Voigt's averages, an upper bound. Neighbours are counted within 0.4 Å of the sum of their covalent radii but not across four-membered rings, and their means are over the atoms. The mean bond length averages each kind of bond's median. The formation energy is from the elements' crystals and molecules, whose runs had their own cutoff and k-meshes, with no correction. The electrons' responses are plain r²SCAN's. The spectrum is of independent electrons on a finer mesh, with the empty bands raised by HSE06's shift. Tauc's line is fitted where α is 100,000 to 400,000 per cm. The index is at 1550 nm, from that spectrum alone. The index leaves out the defects' absorption, below the Tauc gap or under 0.25 eV in r²SCAN. A nearly gapless cell's index can be a fifth from the others'.", "check_against_measurements": {"summary": "Against measurements on chalcogenide films and glasses, this method's mean error, and its root-mean-square error in a change, were: density 3% low and 4% (32 cases, and 1 with no value); Young's modulus 14% low and 20% (32 cases); index 7% high and 11% (18 cases); dielectric constant κ 4% high and 24% (8 cases, and 2 with no value); Tauc gap 22% low and 29% (27 cases). Over amorphous materials of all sorts, they were 1% high and 2% for 50 bond lengths, and 1% high and 13% for 53 coordination numbers. Between like materials the Tauc gap did no better than predicting no change. There were too few cases to judge dielectric constant κ. No formation energy or thermal conductivity was compared.", "properties": {"density": {"bar": "met", "least_change_taken_as_resolved": "10%"}, "Young's modulus": {"bar": "missed, with an error in a change of 20%, against a bar of 13% and 44% for predicting no change", "least_change_taken_as_resolved": "22%"}, "refractive index": {"bar": "missed, with an error in a change of 11%, against a bar of 3.5% and 22% for predicting no change", "least_change_taken_as_resolved": "13%"}, "mean bond length": {"bar": "missed, with an error in a change of 2.7% among films, against a bar of 2% and 22% for predicting no change", "least_change_taken_as_resolved": "4%"}, "mean coordination number": {"bar": "missed, with an error in a change of 13% (15% among films), against a bar of 10% and 69% for predicting no change", "least_change_taken_as_resolved": "17%"}}, "failed": {"Tauc gap, between like materials": "an error in a change of 29%, against a bar of 9% and 24% for predicting no change"}}, "atoms_in_the_cell": {"As": 26, "Ge": 29, "Se": 30, "Te": 15}, "density_g_per_cm3": 4.96, "youngs_modulus_gpa": 25.674, "mean_coordination": 2.84, "mean_bond_length_angstrom": 2.5, "formation_energy_ev_per_atom": -0.03, "bulk_modulus_gpa": 20.06, "shear_modulus_gpa": 9.977, "failures": [], "structure_from_the_learned_potential": {"cubic_cell_side_angstrom": 14.052, "positions_angstrom": {"As": [[10.74, 9.58, 1.415], [10.218, 1.368, 12.869], [9.457, 5.215, 5.607], [2.385, 6.884, 11.036], [13.437, 3.612, 2.979], [4.857, 5.607, 7.987], [7.628, 8.409, 2.862], [8.801, 4.547, 13.368], [2.231, 9.775, 1.748], [6.746, 2.336, 6.122], [0.199, 8.851, 5.433], [10.722, 3.71, 12.052], [11.552, 12.569, 13.02], [9.482, 11.648, 1.954], [6.894, 13.94, 9.293], [8.051, 6.529, 9.418], [9.21, 9.116, 4.627], [8.848, 3.368, 7.062], [12.072, 4.745, 13.819], [5.484, 1.538, 8.075], [0.327, 0.076, 8.606], [5.646, 6.677, 10.08], [8.347, 4.073, 9.359], [7.7, 0.223, 5.227], [5.37, 3.495, 2.056], [7.227, 9.057, 6.027]], "Ge": [[9.463, 9.241, 13.355], [10.863, 1.793, 7.185], [1.096, 8.142, 3.218], [2.343, 9.031, 9.782], [3.937, 12.897, 0.487], [1.434, 13.061, 1.966], [4.906, 10.902, 8.31], [6.441, 13.234, 12.417], [4.069, 0.768, 4.199], [7.56, 12.798, 7.221], [0.21, 2.611, 11.231], [7.454, 6.568, 6.566], [10.334, 7.431, 7.464], [3.187, 10.943, 11.187], [14.037, 4.782, 12.414], [2.875, 12.559, 4.004], [12.745, 2.633, 0.806], [5.939, 3.708, 9.116], [4.691, 7.267, 2.085], [0.138, 12.099, 10.201], [0.913, 5.199, 1.862], [13.799, 12.441, 5.451], [8.671, 6.539, 11.857], [5.691, 1.847, 0.181], [13.011, 5.296, 7.132], [8.293, 10.432, 7.766], [2.601, 5.308, 9.077], [8.04, 4.996, 3.639], [0.967, 1.912, 3.773]], "Se": [[7.353, 8.154, 13.025], [10.767, 7.697, 12.058], [6.783, 10.233, 9.639], [1.909, 12.017, 6.147], [3.628, 8.973, 7.775], [7.436, 10.462, 1.628], [5.432, 12.026, 6.32], [13.527, 14.02, 3.614], [3.106, 8.134, 0.292], [2.609, 1.33, 2.098], [12.877, 10.521, 4.374], [13.567, 7.14, 1.684], [3.67, 12.541, 9.512], [12.545, 13.158, 7.351], [10.636, 1.576, 1.174], [9.484, 11.506, 4.351], [11.888, 12.109, 10.714], [0.224, 9.918, 9.143], [7.644, 2.893, 2.593], [5.561, 5.421, 0.649], [12.766, 1.522, 9.717], [2.353, 1.928, 5.628], [5.365, 4.577, 11.307], [1.33, 11.912, 12.285], [6.029, 5.816, 4.529], [12.811, 3.15, 6.201], [0.016, 6.802, 11.189], [11.564, 5.82, 8.914], [6.324, 13.699, 1.039], [1.248, 5.988, 7.229]], "Te": [[0.118, 0.995, 13.356], [2.19, 4.554, 13.747], [2.666, 6.013, 3.633], [10.684, 9.866, 8.475], [4.196, 10.387, 3.378], [3.965, 0.768, 12.556], [5.068, 10.889, 13.017], [9.366, 0.522, 9.489], [9.101, 11.647, 12.348], [12.782, 10.466, 0.102], [7.635, 2.307, 12.418], [2.403, 2.778, 9.846], [12.231, 7.09, 5.32], [10.147, 0.904, 4.763], [9.357, 6.559, 2.009]]}}, "structure_relaxed_by_dft": {"cubic_cell_side_angstrom": 14.079, "positions_angstrom": {"As": [[10.799, 9.576, 1.456], [10.404, 1.412, 12.806], [9.449, 5.294, 5.642], [2.418, 6.907, 11.067], [13.457, 3.579, 3.023], [4.959, 5.629, 7.964], [7.619, 8.47, 2.94], [8.814, 4.489, 13.488], [2.242, 9.859, 1.867], [6.709, 2.379, 6.1], [0.254, 8.833, 5.525], [10.744, 3.821, 12.093], [11.552, 12.519, 13.018], [9.604, 11.695, 2.036], [6.845, 13.995, 9.331], [8.139, 6.495, 9.552], [9.322, 9.1, 4.634], [8.87, 3.381, 7.049], [12.116, 4.8, 13.865], [5.463, 1.571, 8.065], [0.335, 0.132, 8.519], [5.709, 6.68, 10.1], [8.437, 4.043, 9.376], [7.66, 0.253, 5.225], [5.302, 3.549, 2.028], [7.293, 9.075, 5.986]], "Ge": [[9.433, 9.234, 13.473], [10.915, 1.844, 7.239], [1.14, 8.152, 3.277], [2.347, 9.063, 9.816], [3.915, 12.949, 0.477], [1.526, 12.989, 1.861], [4.884, 10.921, 8.29], [6.435, 13.283, 12.509], [4.076, 0.859, 4.268], [7.547, 12.851, 7.253], [0.18, 2.688, 11.174], [7.391, 6.586, 6.564], [10.408, 7.367, 7.497], [3.168, 10.959, 11.235], [14.048, 4.845, 12.4], [2.978, 12.603, 3.955], [12.738, 2.671, 0.83], [6.018, 3.707, 9.124], [4.659, 7.375, 1.95], [0.165, 12.204, 10.17], [0.929, 5.151, 1.87], [13.774, 12.417, 5.41], [8.623, 6.504, 12.001], [5.712, 1.888, 0.155], [13.148, 5.261, 7.131], [8.303, 10.455, 7.775], [2.696, 5.328, 9.113], [8.067, 4.978, 3.65], [0.883, 1.783, 3.762]], "Se": [[7.299, 8.186, 13.083], [10.745, 7.651, 12.227], [6.746, 10.228, 9.628], [1.879, 11.999, 6.048], [3.621, 8.969, 7.794], [7.506, 10.547, 1.714], [5.4, 12.077, 6.319], [13.471, 13.912, 3.517], [2.998, 8.277, 0.254], [2.606, 1.317, 2.12], [12.81, 10.424, 4.504], [13.64, 7.115, 1.76], [3.651, 12.538, 9.537], [12.554, 13.155, 7.337], [10.614, 1.617, 1.135], [9.589, 11.532, 4.419], [11.922, 12.217, 10.687], [0.247, 9.984, 9.153], [7.537, 2.848, 2.686], [5.617, 5.457, 0.63], [12.791, 1.576, 9.63], [2.217, 1.867, 5.657], [5.348, 4.568, 11.294], [1.309, 11.98, 12.295], [6.063, 5.935, 4.465], [12.869, 3.197, 6.102], [0.028, 6.887, 11.195], [11.676, 5.713, 8.911], [6.278, 13.769, 1.093], [1.334, 5.98, 7.222]], "Te": [[14.065, 1.077, 13.264], [2.19, 4.567, 13.736], [2.752, 6.013, 3.556], [10.643, 9.808, 8.607], [4.235, 10.299, 3.53], [3.953, 0.755, 12.587], [5.044, 10.908, 13.096], [9.351, 0.529, 9.445], [9.133, 11.586, 12.337], [12.764, 10.348, 14.061], [7.728, 2.231, 12.422], [2.431, 2.795, 9.882], [12.338, 7.06, 5.352], [10.117, 0.941, 4.804], [9.307, 6.588, 1.988]]}}, "run_times": ["melt and quench on a learned NEP in LAMMPS, and an anneal on PET-MAD-S 1.6, 6 runs (100 atoms): 1,023 to 1,179 s each on 4 vCPUs (AMD EPYC).", "r²SCAN+rVV10 relaxation in VASP, 6 runs (100 atoms): 397 to 1,975 s each on 16 vCPUs (AMD EPYC).", "r²SCAN response to a field in VASP, 3 runs (100 atoms): 2,522 to 2,717 s each on 16 vCPUs (AMD EPYC).", "r²SCAN+rVV10 force constants in VASP, 3 runs (100 atoms): 473 to 813 s each on 16 vCPUs (AMD EPYC, Intel Xeon).", "r²SCAN+rVV10 elastic constants in VASP, 6 runs (100 atoms): 595 to 1,198 s each on 16 vCPUs (AMD EPYC, Intel Xeon).", "HSE06 levels in VASP, 4 runs (100 atoms): 156 to 281 s each on 16 vCPUs (AMD EPYC, Intel Xeon).", "r²SCAN optical spectrum in VASP, 4 runs (100 atoms): 493 to 697 s each on 16 vCPUs (AMD EPYC).", "r²SCAN response to a field in VASP, with no result: 103 s on 16 vCPUs (AMD EPYC)."]}